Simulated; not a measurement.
{"property": "binding of a point defect to a dislocation", "host": "AlSb", "host_structure": "zinc-blende", "dislocation": "30° Shockley partial", "burgers_vector": "1/6⟨112⟩, 2.52 Å long", "line": "⟨110⟩", "glide_plane": "{111}", "core": "Al core", "form": "glide set, with its core atoms paired along the line", "defect": "Mg in place of Al", "series": ["Substitutes for Al, and its vacancy, at the 30° Shockley partial (Al core) in AlSb, by defect", "Mg in place of Al at the dislocations of AlSb, by dislocation"], "definition": "The defect's energy in the perfect crystal less that at its best place found at the core, each over the same cell without it, so that a positive value means attraction. The defect is defined by the atoms added and removed, and may take any shape. The main value has the Fermi level at the middle of each method's own gap, and on each side the charge that HSE06 makes stable there, among those found. The cores' own bands keep their filling.", "cell": "A periodic cell of 576 atoms, 17.5 Å long along the line, has two straight dislocations of opposite sign, joined by a ribbon of intrinsic stacking fault. Each lies 21 Å from the nearest other, and the cell was strained to cancel its mean stress, except along the line. The two cores are chemically unlike, and can carry opposite charges, which shifts each one's electrostatic potential. One dislocation takes the defect.", "method": "Plane-wave PAW DFT in our DFT code, at 0 K, with no vibrations or spin–orbit coupling. Every run has a cutoff of 330 eV (the middle of its fade, and below the program's default for many elements), with our DFT code's larger frozen core for Sb, and Gaussian smearing of 0.01 eV. r²SCAN relaxed the structures, at its own lattice. The values in HSE06 and a dielectric-dependent r²SCAN hybrid (9.7% exact exchange, which is 1/ε∞ in r²SCAN) are single points on those. Each supercell's energy follows our DFT code's search for lower electronic states, magnetic ones included. The reference is a perfect supercell of 576 atoms with the same length along the line. Forces are under 0.02 eV/Å, at the k-point (¼, ¼, ¼). Charged cells have Kumagai and Oba's correction, with r²SCAN's static permittivity (a mean of 11.6), and the two cells are aligned by the potential at the atoms farthest from the cores. A charge counts only where our own test finds its carriers bound to the defect, and not spread through the cell or along a core. A carrier that only a hybrid's own relaxation would trap is missed.", "search": "At the core the learned potential PET-MAD made 62 relaxations, from unlike sites and from random leaps. At each charge of the main search another learned potential relaxed 42 starts. DFT relaxed 20 structures: the lowest of those and some sites picked for their strain or bonding, and at other charges its own lowest and some with a bond opened. The perfect crystal was searched likewise, with 4 in DFT.", "known_errors": "This kind of calculation missed its small check against measurements. In Si, r²SCAN binds neutral O 44% and neutral B 90% more strongly than measured, and neutral Au 53% more weakly, though measurements average over sites. A weaker check of sites, mostly against images of nitride alloys, passed with 9 of 10: in eight cases in GaN, AlN and diamond (four from one experiment) r²SCAN puts the solute on the observed side of the core, as its size alone would, and in GaN it picks the dislocation that gathers more Al, but not the one that gathers more Mg. Binding energies in other hosts, and the charge levels, are unchecked. In 15 repeats, a cell with 1.8 times the atoms changed r²SCAN's binding by 0.025 eV (3%) on average, and by up to 0.08 eV (20%) for a charged dopant in GaAs. In 5, a longer line changed it by 0.016 eV (1%) on average. In 29 random cases, two searches from different seeds, one twice as wide and neither with exchanges of atoms, gave main values within 0.05 eV in 25. For a vacancy and an interstitial in SiC they differed by 0.6 and 0.7 eV (19 and 66%). In 6 cases the energy at some charge differed by over 0.1 eV, so the other charges and the levels are less sure. On 67 bindings in 14 semiconductors, r²SCAN in VASP differed by 0.024 eV (2%) on average, and at most by 0.18 eV (43%), for Cu in InP. That leaves out five in which VASP ended in another spin state, and those in which it gave no value. In 58 tests of r²SCAN, PBEsol and RPBE on small cells, these settings gave forces within 0.5% of those at 600 eV with the default cores.", "doubts": ["A charged defect's binding here includes the electrostatic potential of a charged line, which depends on the distance to the other core, and in a real crystal on its screening."], "charge": {"at_the_core": -1, "in_the_perfect_crystal": -1}, "binding_energy_eV": {"r²SCAN": 0.14, "HSE06": 0.15, "dielectric-dependent r²SCAN hybrid": 0.15}, "agreement": "All find attraction. They span 0.01 eV, or 7% of their mean size.", "second_code": {"about": "r²SCAN single points on the same structures and k-points, in VASP at 520 eV with its own PAW files and from the same starting moments, with the charge −1 on both sides.", "binding_eV": {"VASP": 0.15, "our DFT code": 0.14}}, "by_charge": {"+3": {"r²SCAN at the core": "3 Sb at 2.69–2.70 Å, 0.0 μB, but not stable while the clean core is neutral, so the core itself may hold these carriers", "r²SCAN in the perfect crystal": "not calculated"}, "+2": {"r²SCAN at the core": "3 Sb at 2.69–2.70 Å, 1.0 μB, but not stable while the clean core is neutral, so the core itself may hold these carriers", "r²SCAN in the perfect crystal": "not calculated"}, "+1": {"r²SCAN at the core": "3 Sb at 2.69–2.70 Å, 0.0 μB", "r²SCAN in the perfect crystal": "leaves holes in a band"}, "0": {"r²SCAN at the core": "4 Sb at 2.77–2.81 Å, 1.0 μB", "r²SCAN in the perfect crystal": "leaves holes in a band"}, "−1": {"r²SCAN at the core": "4 Sb at 2.79–2.82 Å, 0.0 μB", "r²SCAN in the perfect crystal": "4 Sb at 2.76 Å, 0.0 μB", "binding_eV": {"r²SCAN": 0.14, "HSE06": 0.15}}}, "charge_levels": {"about": "Transitions between the charges that count, in eV above the perfect crystal's valence edge, so with no shallow, hydrogen-like ones. HSE06 has only the charges that r²SCAN makes stable in or near its gap, at the core or in the crystal. The core's are given only within the window in which the clean core stays neutral, as judged by the clean array's bands and by opening a bond to trap two carriers.", "r²SCAN": {"crystal's_gap": 1.52, "in_the_perfect_crystal": "none found", "window": [0.14, 1.0], "at_the_core": {"+1/−1": 0.47}, "binding_eV_with_the_Fermi_level_at_the_window's_ends": [0.81, 0.14]}, "HSE06": {"crystal's_gap": 1.79, "in_the_perfect_crystal": "none found", "window": [0.28, 1.35], "at_the_core": {"+1/−1": 0.66}, "binding_eV_with_the_Fermi_level_at_the_window's_ends": [0.92, 0.15]}}, "by_place": {"about": "r²SCAN's binding at each unlike place that it relaxed, with the charge −1 there and in the perfect crystal. It leaves out 2 where the defect didn't hold that charge or the other dislocation changed, which may be lower.", "columns": ["x from the core's middle (Å)", "y", "the clean site's volume (% over the crystal's)", "nearest atoms", "binding (eV)"], "rows": [[2.0, -3.2, 4.5, "4 Sb at 2.79–2.82 Å", 0.14], [2.0, -3.3, 3.5, "4 Sb at 2.78–2.82 Å", 0.13], [-1.9, -3.2, 2.0, "4 Sb at 2.75–2.83 Å", 0.07], [-10.7, -10.4, 0.1, "4 Sb at 2.76 Å", -0.01, "between the dislocations"], [-1.1, 4.0, -4.9, "4 Sb at 2.73–2.76 Å", -0.38]]}, "structures_in_r²SCAN": {"about": "Of the main states. Atoms are given in Å from the guest, with z along the line, and at the core y normal to {111}. The crystal's nearest neighbours are 2.68 Å apart. A Löwdin charge depends on its basis, and suits only a comparison of the two places.", "clean_core": {"period_ang": 8.74, "in_8.74_ang_of_line": {"rings_of_3_4_5_or_7_atoms": {"5": 3}, "atoms_without_their_four_usual_neighbours": {"Al bonded to 1 Al and 3 Sb": 2}}, "shortest_and_longest_bonds_ang": {"Al–Sb": [2.63, 2.77], "Al–Al": [2.62, 2.62]}, "least_and_greatest_bond_angle_deg": [86, 129]}, "at_the_core": {"ang_from_the_core's_middle": 3.8, "side": "away from the extra half-plane (stretched)", "clean_site's_Voronoi_volume_percent_over_the_crystal's": 4.5, "clean_site's_neighbours": {"Sb": 4}, "electron's_potential_energy_at_the_clean_site_over_the_far_atoms'_eV": -0.05, "nearest_atoms": "4 Sb at 2.79–2.82 Å", "ang_off_its_site": 0.05, "host_atoms_that_moved_over_0.3_bonds": 0, "Lowdin_charge_e": 1.36, "moment_added_to_the_cell_muB": 0.0, "charge_correction_eV": 0.06, "atoms": ["Mg 0.00 0.00 0.00", "Sb 0.25 2.73 0.54", "Sb 1.41 -0.96 2.21", "Sb 1.35 -1.00 -2.23", "Sb -2.62 -0.88 -0.57", "Al -3.89 -0.03 1.58", "Al 1.56 3.55 -1.62", "Al 0.13 -0.05 4.35", "Al 1.31 -3.61 2.09", "Al 0.12 -0.06 -4.38", "Al -2.57 -3.54 -0.41", "Al 3.87 -0.09 -2.11", "Al 1.31 -3.64 -2.32", "Al 3.92 -0.10 2.30", "Al -1.89 3.82 1.71", "Sb -2.47 -0.83 3.84", "Sb 0.46 2.57 -3.89", "Al 1.69 3.51 2.62", "Al -3.91 -0.02 -2.78"]}, "in_the_perfect_crystal": {"nearest_atoms": "4 Sb at 2.76 Å", "ang_off_its_site": 0.0, "host_atoms_that_moved_over_0.3_bonds": 0, "Lowdin_charge_e": 1.36, "moment_added_to_the_cell_muB": 0.0, "charge_correction_eV": 0.06, "atoms": ["Mg 0.00 0.00 0.00", "Sb 1.31 -0.92 2.25", "Sb 1.31 -0.92 -2.25", "Sb -2.60 -0.92 0.00", "Sb 0.00 2.76 0.00", "Al 0.03 -0.02 4.37", "Al 0.03 -0.02 -4.37", "Al -3.81 -0.02 2.17", "Al -2.55 -3.56 0.00", "Al -3.81 -0.02 -2.17", "Al 2.51 3.60 0.00", "Al -1.25 3.60 2.17", "Al -1.25 3.60 -2.17", "Al 3.79 -0.02 -2.21", "Al 3.79 -0.02 2.21", "Al 1.28 -3.56 -2.21", "Al 1.28 -3.56 2.21"]}}, "run_times": ["r²SCAN relaxation of the host alone in the dipole's cell, with a search for lower electronic states, in our DFT code (576 atoms): 37 s on one H100.", "a search of a defect's sites and shapes, with the learned potential PET-MAD, 2 runs (576 atoms): 168 to 244 s each on 16 vCPUs (AMD EPYC).", "r²SCAN relaxation of the defect in the dipole's cell, with a search for lower electronic states, in our DFT code, 20 runs (576 atoms): 34 to 332 s each on one H100.", "relaxations with a learned potential, and not DFT, 8 runs (576 atoms): 4 to 10 s each on one shared H100.", "r²SCAN relaxation of the host after the guest has left, in the dipole's cell, with a search for lower electronic states, in our DFT code, 3 runs (576 atoms): 51 to 57 s each on one H100.", "HSE06 single point of the defect in the dipole's cell, with a search for lower electronic states, in our DFT code, 3 runs (576 atoms): 68 to 72 s each on one H100.", "HSE06 single point of the host alone in the dipole's cell, with a search for lower electronic states, in our DFT code (576 atoms): 66 s on one H100.", "r²SCAN relaxation of carriers that the clean core traps, in the dipole's cell, with a search for lower electronic states, in our DFT code, 2 runs (576 atoms): 34 to 206 s each on one H100.", "HSE06 single point of carriers that the clean core traps, in the dipole's cell, with a search for lower electronic states, in our DFT code (576 atoms): 61 s on one H100.", "dielectric-dependent r²SCAN hybrid single point of the defect in the dipole's cell, with a search for lower electronic states, in our DFT code (576 atoms): 92 s on one H100.", "dielectric-dependent r²SCAN hybrid single point of the host alone in the dipole's cell, with a search for lower electronic states, in our DFT code (576 atoms): 89 s on one H100.", "r²SCAN relaxation of the host alone in the perfect supercell, with a search for lower electronic states, in our DFT code (576 atoms): 31 s on one H100.", "r²SCAN relaxation of the defect in the perfect supercell, with a search for lower electronic states, in our DFT code, 4 runs (576 atoms): 35 to 68 s each on one H100.", "HSE06 single point of the defect in the perfect supercell, with a search for lower electronic states, in our DFT code (576 atoms): 70 s on one H100.", "HSE06 single point of the host alone in the perfect supercell, with a search for lower electronic states, in our DFT code (576 atoms): 67 s on one H100.", "dielectric-dependent r²SCAN hybrid single point of the defect in the perfect supercell, with a search for lower electronic states, in our DFT code (576 atoms): 92 s on one H100.", "dielectric-dependent r²SCAN hybrid single point of the host alone in the perfect supercell, with a search for lower electronic states, in our DFT code (576 atoms): 93 s on one H100."]}